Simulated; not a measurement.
{"formula": "SrO2", "space_group": "P4_2/mnm", "property": "effective masses", "method": {"name": "r²SCAN without spin–orbit coupling or phonons, as the bare bands' conductivity masses, averaged over each edge's carriers at 300 K", "program": "The DFT code and BoltzTraP2 26.3.1", "known_error": "In our tests against HSE06 with spin–orbit coupling, r²SCAN's mean masses were 8% off for the electrons of 12 semiconductors and 13% off for the holes of nine, which were mostly too light."}, "notes": ["A carrier's mass is the harmonic mean over directions.", "The distance to the next band is the least at one k-point, among the states within 0.1 eV of the edge.", "Values are capped at 50 mₑ. A heavier mass is only rough, and the interpolation's noise can make it far too light.", "Coordinates of k are in the reciprocal axes of the conventional cell.", "The remaining notes are on the crystal's structure and ground state.", "The gap in r²SCAN is typically 20 to 30% too narrow, by our tests."], "caution": "Some of these results are doubtful; see the notes after them.", "values": {"electron_mass_mₑ": 0.86, "electron_masses_by_direction_mₑ": {"in the ab plane": 0.58, "along c": 28}, "electron_density_of_states_mass_mₑ": 11, "effective_density_of_conduction_states_at_300_K_per_cm3": 9.4e+20, "conduction_bottom_at": "near k = (0.25, 0.25, 0.01)", "distance_to_the_next_conduction_band_eV": 0.0, "hole_mass_mₑ": 2.7, "hole_masses_by_direction_mₑ": {"in the ab plane": 1.8, "along c": "over 50"}, "hole_density_of_states_mass_mₑ": 10, "effective_density_of_valence_states_at_300_K_per_cm3": 8.1e+20, "valence_top_at": "A", "distance_to_the_next_valence_band_eV": 0.0}, "structure": {"cell": {"a": 4.335, "c": 4.87}, "sites": [["Sr", "2a", 0, 0, 0], ["O", "4f", 0.381, 0.381, 0]], "relaxed_in": "r²SCAN", "starting_structure": "a calculated one from the Open Quantum Materials Database"}, "ground_state": {"method": "r²SCAN", "program": "dft", "energy_above_hull_meV_per_atom": 84, "magnetic_order": "none"}, "notes_on_the_results": {"notes": ["Holes, whose edge lies at A: 1.83 mₑ in the ab plane and 130 along c, with a harmonic mean of 2.72. Their density-of-states mass, with all bands and valleys, is 10.1 mₑ. Two bands meet at the edge, to within 5 meV.", "HSE06 puts the conduction bottom at Γ, so the electrons' masses may differ from these.", "The interpolation failed our checks on a uniform k-mesh of 588 points, so these masses are from one of 1,536, with any finer points near the band edges.", "The remaining notes are on the crystal's structure and ground state.", "The crystal lies 84 meV per atom above another structure of this formula, one from OQMD in space group C2/c.", "Another structure of this formula, a measured one (COD 1010114) in space group I4/mmm, lies 74 meV per atom below the crystal."]}, "run_times": {"this_property": ["r²SCAN single point with band energies, 11 runs (6 atoms, 96 k-points): from 5 s (bands at 2 k-points) to 10 s (bands at 320 k-points) on 4 vCPUs (AMD EPYC), summing to 84 s.", "r²SCAN single point with band energies, 3 runs (6 atoms, 96 k-points): from 6 s (bands at 755 k-points) to 7 s (bands at 754 k-points) on 16 vCPUs (AMD EPYC), summing to 19 s.", "BoltzTraP2, band interpolation and Boltzmann transport (6 atoms, 4 bands, 812 irreducible k-points): 53 s on 4 vCPUs (AMD EPYC).", "BoltzTraP2, band interpolation and Boltzmann transport (6 atoms, 4 bands, 2,382 irreducible k-points): 5.2 min on 32 vCPUs (AMD EPYC).", "Together these used 3.0 vCPU-hours."]}}